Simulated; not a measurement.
{"formula": "Mg3Rh2IrIn3", "space_group": "P-62m", "property": "electric field gradients and quadrupole couplings", "method": {"name": "r²SCAN", "program": "dft", "known_error": "These runs use's own PAW data, which differ from the ground state's."}, "notes": ["The gradients are for atoms at rest. Vzz is the tensor's principal value of largest size. A coupling is the size of eQVzz/h, for the isotope's tabulated quadrupole moment Q (Stone, IAEA, INDC(NDS)-0833, 2021).", "Spin–orbit coupling is left out, which can move the gradients at and beside Ir and In. In our tests it moved some heavy elements' by next to nothing, and Bi's in Bi₂Se₃ by over half."], "caution": "Some of these results are doubtful; see the notes after them.", "values": {"sites": {"Mg": {"Vzz_1e21_V_per_m2": -1.57, "asymmetry": 0.05, "isotope": "25Mg", "quadrupole_coupling_size_MHz": 7.56, "highest_NQR_line_MHz": 2.27}, "Rh": {"Vzz_1e21_V_per_m2": null}, "Ir": {"Vzz_1e21_V_per_m2": -2.67, "asymmetry": 0.0, "Vzz_axis": "along c", "isotope": "191Ir", "quadrupole_coupling_size_MHz": 52.7, "highest_NQR_line_MHz": 26.3}, "In": {"Vzz_1e21_V_per_m2": 6.91, "asymmetry": 0.9, "isotope": "115In", "quadrupole_coupling_size_MHz": 129, "highest_NQR_line_MHz": 20.0}}}, "structure": {"cell": {"a": 7.589, "c": 3.15}, "sites": [["Mg", "3f", 0.279, 0, 0], ["Rh", "2c", "1/3", "2/3", 0], ["Ir", "1b", 0, 0, 0.5], ["In", "3g", 0.62, 0, 0.5]], "relaxed_in": "r²SCAN", "starting_structure": "a calculated one from the Alexandria database"}, "ground_state": {"method": "r²SCAN", "program": "dft", "energy_above_hull_meV_per_atom": 75, "magnetic_order": "none"}, "notes_on_the_results": {"notes": ["In 10²¹ V/m², Vzz comes out as +0.1 (asymmetry 0.00) at Rh. That isn't given as a value, since it changes much with the k-points.", "By Löwdin's projections in the DFT code, Ir's d orbitals hold 8.60 electrons, and dxy + dx²−y² − (dxz + dyz)/2 − dz² is +0.07, with z along the axis of Vzz. These counts move charge from anions to cations, so they compare only between sites with like neighbours, and to about 0.03 electron. A positive imbalance makes Vzz more positive, but uneven p orbitals, which aren't counted, often outweigh it.", "The gradient at Ir is less sure than the known error says.", "At Mg and In, a coarser mesh of k-points may change the gradient by up to a quarter, or by 0.04 × 10²¹ V/m² where it is small.", "Where the asymmetry is near 1, Vzz's sign and axis say little."]}, "run_times": {"this_property": ["r²SCAN single point with electric field gradients (9 atoms, 3,146 k-points): 82 s on 4 vCPUs (Intel Xeon).", "r²SCAN single point with electric field gradients on a coarser k-mesh as a check (9 atoms, 1,620 k-points): 27 s on 4 vCPUs (AMD EPYC).", "r²SCAN single point (9 atoms, 784 k-points): 29 s on 4 vCPUs (AMD EPYC).", "Together these used 9.2 vCPU-minutes."]}}